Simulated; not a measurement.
{"formula": "YCuSe2", "space_group": "P3m1", "property": "relaxed structure and formation energy", "method": {"name": "r²SCAN", "program": "dft", "known_error": "On compounds other than oxides and halides in our tests, it missed measured formation enthalpies by 0.06 eV per atom and volumes by 1.6% on average. Its competing phases and elements may have used any of our builds. Put on one zero, their energies agreed within 0.13 meV per atom in nine of ten, but about one magnetic run in fifty ended in another state."}, "notes": ["A learned potential took the relaxation's first steps, and DFT finished it. No distortion of lower symmetry was looked for, except any that an order of spins or orbitals brings, so the crystal may be unstable against one.", "The hull is built from a list of measured and predicted phases of these elements, in the same method. Most of those were relaxed by a learned potential and then loosely by DFT, which in a few left the potential's cell as it was.", "In our tests the cohesive energies of 22 transition metals missed by 0.4 eV per atom on average, and a compound carries its elements' errors in proportion.", "A label such as Se1 counts that element's sites, in the structure's order.", "The formation energy is relative to hcp Y (ferromagnetic in r²SCAN, unlike the real metal; the moments lower that metal by about 40 meV per Y atom), fcc Cu and trigonal Se.", "The relaxed crystal is itself among the listed phases, one from the Materials Project.", "r²SCAN puts Cu's and Ag's filled d levels too high, so such a compound's gap is typically 0.6 to 1.1 eV too narrow, and can close."], "values": {"formation_energy_eV_per_atom": -1.421, "energy_above_hull_meV_per_atom": 12, "cohesive_energy_eV_per_atom": 4.69, "band_gap_eV": 1.36, "gap_is_direct": false, "least_direct_gap_eV": 1.78, "density_g_per_cm3": 5.58, "volume_Å3_per_atom": 23.08, "magnetic_order": "none", "dimensions_of_bonding": 3, "is_polar": true, "nearest_neighbours_Å": {"Cu–Se": 2.42, "Y–Se": 2.8}, "neighbours": {"Y": "6 Se (3 at 2.80 and 3 at 2.94 Å) [YSe₆ octahedron]", "Cu": "4 Se (1 at 2.42 and 3 at 2.46 Å) [CuSe₄ tetrahedron]", "Se1": "1 Cu at 2.42 Å and 3 Y at 2.80 Å", "Se2": "3 Cu at 2.46 Å and 3 Y at 2.94 Å"}, "shortest_distances_of_other_pairs_Å": {"Y–Cu": 3.41}, "lowest_mixture_of_other_formulas": [{"formula": "Y2Se3", "space_group": "Fddd", "share_of_atoms": 0.625, "formation_energy_eV_per_atom": -2.198, "structure_is_from": "the Materials Project"}, {"formula": "Cu3Se2", "space_group": "P-42_1m", "share_of_atoms": 0.312, "formation_energy_eV_per_atom": -0.191, "structure_is_from": "the Materials Project"}, {"formula": "Cu", "share_of_atoms": 0.062}], "energy_above_that_mixture_meV_per_atom": 12}, "measured": ["Measured on CuYSe2 (trigonal, P-3): density 5.57 g/cm³ (X-ray)."], "structure": {"cell": {"a": 4.08, "c": 6.404}, "sites": [["Y", "1a", 0, 0, 0], ["Cu", "1b", "1/3", "2/3", 0.3844], ["Se", "1b", "1/3", "2/3", 0.7628], ["Se", "1c", "2/3", "1/3", 0.2737]], "relaxed_in": "r²SCAN", "before_relaxation": {"source": "a calculated one from the Materials Project", "space_group": "P3m1", "cell": {"a": 4.081, "c": 6.401}, "sites": [["Y", "1a", 0, 0, 0], ["Cu", "1b", "1/3", "2/3", 0.3846], ["Se", "1b", "1/3", "2/3", 0.7633], ["Se", "1c", "2/3", "1/3", 0.2725]]}}, "notes_on_the_results": {"notes": ["Through its 6 Se, Y shares edges with 6 Y and 3 Cu, and corners with 6 Cu. Through its 4 Se, Cu shares edges with 3 Y, and corners with 6 Y and 6 Cu (Cu–Se–Cu 112°).", "Another structure of this formula, one built by analogy with a form of CuScSe₂, in space group C2/m, lies 9 meV per atom below the crystal. That structure has a formation energy of −1.431 eV per atom and 23.2 Å³ per atom, and is listed with 8 atoms in its primitive cell. On its own mesh of k-points, that structure's gap is 1.4 eV in r²SCAN.", "No moments survive from a start with parallel spins.", "The band gap is indirect, from Γ to L. The least direct gap lies at Γ."]}, "run_times": {"relaxation_and_ground_state": ["r²SCAN single point, 2 runs (4 atoms): 5 s (144 k-points, spin-polarised) and 5 s (450 k-points) on 4 vCPUs.", "r²SCAN relaxation (4 atoms, 144 k-points, 5 steps): 9 s on 4 vCPUs (Intel Xeon 6975P-C).", "r²SCAN single point with band energies, 3 runs (4 atoms, 144 k-points): from 5 s (bands at 26 k-points) to 10 s (bands at 104 k-points) on 4 vCPUs (Intel Xeon), summing to 21 s.", "Together these used 2.7 vCPU-minutes."]}}